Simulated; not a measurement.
{"formula": "LaPd8Au4", "space_group": "I4/mmm", "property": "electric field gradients and quadrupole couplings", "method": {"name": "r²SCAN", "program": "our DFT code", "known_error": "These runs use's own PAW data, which differ from the ground state's."}, "notes": ["The gradients are for atoms at rest. Vzz is the tensor's principal value of largest size. A coupling is the size of eQVzz/h, for the isotope's tabulated quadrupole moment Q (Stone, IAEA, INDC(NDS)-0833, 2021). A site's number counts its element's sites in the structure's order.", "Spin–orbit coupling is left out, which can move the gradients at and beside Au. In our tests it moved some heavy elements' by next to nothing, and Bi's in Bi₂Se₃ by over half."], "caution": "Some of these results are doubtful; see the notes after them.", "structure": {"cell": {"a": 9.199, "c": 5.398}, "sites": [["La", "2a", 0, 0, 0], ["Pd", "8i", 0.351, 0, 0], ["Pd", "8j", 0.2827, 0.5, 0], ["Au", "8f", 0.25, 0.25, 0.25]], "relaxed_in": "r²SCAN", "starting_structure": "a calculated one from the Alexandria database"}, "values": {"sites": {"La": {"Vzz_1e21_V_per_m2": -0.41, "asymmetry": 0.0, "isotope": "139La", "quadrupole_coupling_size_MHz": 2.06, "highest_NQR_line_MHz": 0.442}, "Pd1": {"Vzz_1e21_V_per_m2": 2.13, "asymmetry": 0.33, "isotope": "105Pd", "quadrupole_coupling_size_MHz": 34.0, "highest_NQR_line_MHz": 9.98}, "Pd2": {"Vzz_1e21_V_per_m2": -3.64, "asymmetry": 0.12, "isotope": "105Pd", "quadrupole_coupling_size_MHz": 58.0, "highest_NQR_line_MHz": 17.4}, "Au": {"Vzz_1e21_V_per_m2": 12.1, "asymmetry": 0.71, "Vzz_axis": "at 67° to its shortest bond (to Pd)", "isotope": "197Au", "quadrupole_coupling_size_MHz": 160, "highest_NQR_line_MHz": 86.7}}}, "ground_state": {"method": "r²SCAN", "program": "our DFT code", "energy_above_hull_meV_per_atom": 55, "magnetic_order": "none"}, "notes_on_the_results": {"notes": ["By Löwdin's projections in our DFT code, Au's d orbitals hold 9.68 electrons, and dxy + dx²−y² − (dxz + dyz)/2 − dz² is −0.02, with z along the axis of Vzz. These counts move charge from anions to cations, so they compare only between sites with like neighbours, and to about 0.03 electron. A positive imbalance makes Vzz more positive, but uneven p orbitals, which aren't counted, often outweigh it.", "The gradient at Pd1 and Pd2 is what is left of large parts that cancel. In our repeats of gradients over 0.3 × 10²¹ V/m² that passed our other checks, our DFT code's and VASP's sizes differed by over a quarter at 3 of 36 sites of Pd.", "The gradient at Au is less sure than the known error says. Those of linear gold(I) were 11 to 38% too small, and those of square-planar gold(III) up to 1.9 mm/s off, most of all where the measured one is near zero.", "At La, Pd1 and Pd2, a coarser mesh of k-points may change the gradient by up to a quarter, or by 0.04 × 10²¹ V/m² where it is small."]}, "run_times": {"this_property": ["Our DFT code, r²SCAN single point with electric field gradients (13 atoms, 864 k-points): 91 s on 4 vCPUs (Intel Xeon).", "Our DFT code, r²SCAN single point with electric field gradients on a coarser k-mesh as a check (13 atoms, 384 k-points): 67 s on 4 vCPUs (Intel Xeon).", "Our DFT code, r²SCAN single point (13 atoms, 384 k-points): 70 s on 4 vCPUs (Intel Xeon).", "Together these used 15 vCPU-minutes."]}}